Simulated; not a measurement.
{"formula": "Ba3PdZn3", "space_group": "C2/m", "property": "relaxed structure and formation energy", "method": {"name": "r²SCAN", "program": "dft", "known_error": "On alloys and other crystals with few anions or none in our tests, it missed measured formation enthalpies by 0.05 eV per atom and volumes by 1.5% on average. Its competing phases and elements may have used any of our builds. Put on one zero, their energies agreed within 0.13 meV per atom in nine of ten, but about one magnetic run in fifty ended in another state."}, "notes": ["A learned potential took the relaxation's first steps, and DFT finished it. No distortion of lower symmetry was looked for, except any that an order of spins or orbitals brings, so the crystal may be unstable against one.", "The hull is built from a list of measured and predicted phases of these elements, in the same method. Most of those were relaxed by a learned potential and then loosely by DFT, which in a few left the potential's cell as it was.", "In our tests the cohesive energies of 22 transition metals missed by 0.4 eV per atom on average, and a compound carries its elements' errors in proportion.", "The states at the Fermi level are averaged over about 0.1 eV.", "A label such as Ba1 counts that element's sites, in the structure's order.", "The formation energy is relative to bcc Ba, fcc Pd (ferromagnetic in r²SCAN, unlike the real metal; the moments lower that metal by about 10 meV per Pd atom) and hcp Zn.", "Our list of phases has no other structure of this formula, so none was compared."], "structure": {"cell": {"a": 12.022, "b": 4.519, "c": 16.664, "beta": 107.68}, "sites": [["Ba", "4i", 0.018, 0, 0.3937], ["Ba", "4i", 0.106, 0, 0.9202], ["Ba", "4i", 0.246, 0, 0.2416], ["Pd", "4i", 0.2779, 0, 0.6128], ["Zn", "4i", 0.308, 0, 0.4621], ["Zn", "4i", 0.4054, 0, 0.919], ["Zn", "4i", 0.4511, 0, 0.7591]], "relaxed_in": "r²SCAN", "before_relaxation": {"source": "a calculated one from the Alexandria database", "space_group": "C2/m", "cell": {"a": 12.157, "b": 4.557, "c": 16.788, "beta": 107.93}, "sites": [["Ba", "4i", 0.0216, 0, 0.3931], ["Ba", "4i", 0.1058, 0, 0.9202], ["Ba", "4i", 0.2473, 0, 0.2411], ["Pd", "4i", 0.275, 0, 0.6129], ["Zn", "4i", 0.3138, 0, 0.4623], ["Zn", "4i", 0.4028, 0, 0.9192], ["Zn", "4i", 0.4516, 0, 0.7589]]}}, "values": {"formation_energy_eV_per_atom": -0.32, "energy_above_hull_meV_per_atom": 38, "cohesive_energy_eV_per_atom": 2.41, "band_gap_eV": 0.0, "states_at_fermi_level_per_eV_per_atom": 0.62, "unenhanced_sommerfeld_coefficient_mJ_per_K2_per_mol_of_atoms": 1.47, "density_g_per_cm3": 5.5, "volume_Å3_per_atom": 30.81, "magnetic_order": "none", "dimensions_of_bonding": 3, "is_polar": false, "nearest_neighbours_Å": {"Pd–Zn": 2.64, "Zn–Zn": 2.88, "Ba–Zn": 3.27}, "neighbours": {"Ba1": "7 Zn at 3.32 to 3.81 Å, 3 Pd (2 at 3.36 and 1 at 3.53 Å) and 4 Ba (1 at 3.70, 2 at 4.15 and 1 at 4.26 Å) [1 more Pd at 4.02 Å]", "Ba2": "7 Zn at 3.30 to 3.61 Å", "Ba3": "6 Zn at 3.27 to 3.64 Å, 2 Pd at 3.39 Å and 6 Ba at 4.15 to 4.30 Å", "Pd": "4 Zn (3 at 2.64 and 1 at 2.68 Å) and 5 Ba (2 at 3.36, 2 at 3.39 and 1 at 3.53 Å)", "Zn1": "3 Pd at 2.64 Å, 2 Zn at 3.12 Å and 6 Ba at 3.32 to 3.81 Å", "Zn2": "2 Zn at 2.88 and 2.96 Å (122° apart) and 7 Ba at 3.30 to 3.61 Å", "Zn3": "1 Pd at 2.68 Å, 1 Zn at 2.88 Å (Pd–Zn–Zn 122°) and 7 Ba at 3.27 to 3.64 Å"}, "lowest_mixture_of_other_formulas": [{"formula": "Ba2PdZn", "space_group": "R3m", "share_of_atoms": 0.571, "formation_energy_eV_per_atom": -0.456, "structure_is_from": "OQMD"}, {"formula": "Ba2Zn3", "space_group": "Immm", "share_of_atoms": 0.306, "formation_energy_eV_per_atom": -0.215, "structure_is_from": "Alexandria"}, {"formula": "BaZn5", "space_group": "Cmcm", "share_of_atoms": 0.122, "formation_energy_eV_per_atom": -0.26, "structure_is_from": "the Materials Project"}], "energy_above_that_mixture_meV_per_atom": 38}, "notes_on_the_results": {"notes": ["The relaxed crystal is itself among the listed phases, one from Alexandria.", "No lower state came from starting with parallel or opposed spins."]}, "run_times": {"relaxation_and_ground_state": ["The learned potential PET-MAD, first guess at the structure, which DFT may not use (14 atoms): 10 s on 4 vCPUs (AMD EPYC).", "r²SCAN single point, 2 runs (14 atoms): 29 s (90 k-points, light settings) and 43 s (25 k-points, spin-polarised) on 4 vCPUs (AMD EPYC).", "r²SCAN single point, 11 runs: from 9 s (14 atoms, 96 k-points, light settings) to 49 s (28 atoms, 48 k-points, spin-polarised, light settings) on 16 vCPUs (AMD EPYC), summing to 5.2 min.", "r²SCAN relaxation (14 atoms, 108 k-points, 5 steps): 20 s on 16 vCPUs (AMD EPYC).", "r²SCAN single point with band energies (14 atoms, 120 k-points, bands at 168 k-points): 30 s on 16 vCPUs (AMD EPYC).", "Together these used 1.7 vCPU-hours."]}}